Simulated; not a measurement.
{"formula": "LiMnGe2O6", "space_group": "C2/c", "property": "band gap", "method": {"name": "HSE06, without phonons or spin–orbit coupling", "program": "dft", "known_error": "In our tests on 44 magnetic insulators of 3d metals, HSE06 missed the measured gap, mostly an edge of absorption, by 0.7 eV on average, and was usually too wide."}, "notes": ["HSE06's band edges were sought on its k-mesh, at points where the ground state's bands lie at or near their edges, and where its own levels pointed to a narrower gap. So a place that symmetry doesn't fix is usually taken from those bands, and is only rough.", "Excitations within a partly filled d shell can absorb light far below this gap.", "Coordinates of k are in the reciprocal axes of the conventional cell.", "The remaining notes are on the crystal's structure and ground state.", "r²SCAN+U can choose the wrong magnetic order, or give one to a crystal that really has none."], "structure": {"cell": {"a": 9.919, "b": 8.434, "c": 5.666, "beta": 108.06}, "sites": [["Li", "4e", 0, 0.2205, 0.25], ["Mn", "4e", 0, 0.5817, 0.25], ["Ge", "8f", 0.2062, 0.0916, 0.7392], ["O", "8f", 0.1084, 0.4071, 0.1678], ["O", "8f", 0.1335, 0.0261, 0.4273], ["O", "8f", 0.1417, 0.2822, 0.7141]], "relaxed_in": "r²SCAN+U (U = 1.7 eV on Mn)", "starting_structure": "a calculated one from the Alexandria database"}, "values": {"band_gap_eV": 3.32, "gap_type": "indirect", "valence_top_at": "near k = (1.02, 0, −0.26)", "conduction_bottom_at": "zone-boundary point k = (0, 0, 0.5)", "least_direct_gap_eV": 3.56, "least_direct_gap_at": "Γ", "sizes_of_the_largest_moments_within_atomic_spheres_μB": {"Mn": 3.28}}, "ground_state": {"method": "r²SCAN+U", "program": "dft", "energy_above_hull_meV_per_atom": 26, "band_gap_eV": 1.76, "magnetic_order": "antiferromagnetic"}, "run_times": {"this_property": ["HSE06 single point with band energies (20 atoms, 36 k-points, bands at 8 k-points, spin-polarised): 43 s on 16 vCPUs (AMD EPYC)."]}}